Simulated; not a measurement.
{"formula": "Ca4SbPO", "space_group": "I4mm", "property": "Seebeck coefficient against doping and temperature", "of": {"carriers": "holes"}, "method": {"name": "Boltzmann equation at a constant relaxation time, on HSE06's bands with spin–orbit coupling, as our own script fitted them to its levels and r²SCAN's", "program": "The DFT code and BoltzTraP2 26.3.1", "known_error": "In our only tests with gaps over 1 eV in r²SCAN, on three oxides and TiCoSb, whose gaps reach 2.2 eV, it fell short of all 14 measured coefficients, typically by a third. Our checks add no k-points between the lines that a note describes, so a value can occasionally be off by several times what they show, above all where many bands cross near an edge, as in a supercell."}, "notes": ["Each mass is that of one parabolic band with as many holes and the same conductivity or Seebeck coefficient.", "The values without an axis are for grains of all orientations side by side.", "While one sign of carrier conducts, the coefficient depends on how the relaxation time changes with energy, and not on its length. The second set of values has scattering in proportion to the density of states, which in doped crystals missed measurements by more, nearly always falling short, and sometimes had the wrong sign.", "Doping only moves the Fermi level in the static crystal's bands, which is crude at 10²¹ per cm³. Phonon drag and polarons are left out, and whether the crystal can be so doped or so heated isn't calculated.", "The remaining notes are on the crystal's structure and ground state.", "The gap in r²SCAN is typically 20 to 30% too narrow, by our tests.", "With spin–orbit coupling a gap in r²SCAN is usually too narrow, so it needn't be nearer the real one than the gap without."], "values": {"net_doping_per_cm3": [1e+18, 1e+19, 1e+20, 1e+21], "seebeck_coefficient_microvolt_per_K": {"300 K": [410, 223, 95, 41], "600 K": [539, 345, 181, 82], "900 K": [625, 429, 247, 114]}, "seebeck_coefficient_with_scattering_by_density_of_states_microvolt_per_K": {"300 K": [341, 155, 30, 4], "600 K": [443, 249, 85, 14], "900 K": [514, 318, 138, 31]}, "seebeck_coefficient_by_axis_microvolt_per_K": {"a": {"300 K": [409, 222, 96, 42], "600 K": [540, 346, 182, 83], "900 K": [627, 430, 249, 115]}, "c": {"300 K": [412, 224, 89, 25], "600 K": [530, 336, 167, 60], "900 K": [607, 410, 227, 96]}}, "conductivity_over_relaxation_time_1e18_per_ohm_m_s": {"300 K": [0.063, 0.6, 4.9, 34], "600 K": [0.051, 0.5, 4.4, 33], "900 K": [0.042, 0.42, 4.0, 31]}, "conductivity_over_relaxation_time_by_axis_1e18_per_ohm_m_s": {"a": {"300 K": [0.087, 0.83, 6.7, 48], "600 K": [0.07, 0.69, 6.2, 46], "900 K": [0.059, 0.59, 5.5, 43]}, "c": {"300 K": [0.015, 0.15, 1.2, 6.3], "600 K": [0.012, 0.12, 1.0, 5.9], "900 K": [0.0094, 0.093, 0.85, 5.5]}}, "undoped_seebeck_coefficient_microvolt_per_K": {"900 K": -258}, "undoped_seebeck_coefficient_with_scattering_by_density_of_states_microvolt_per_K": {"900 K": -667}, "undoped_seebeck_coefficient_by_axis_microvolt_per_K": {"a": {"900 K": -245}, "c": {"900 K": -390}}, "undoped_conductivity_over_relaxation_time_1e18_per_ohm_m_s": {"900 K": 9.2e-05}, "undoped_conductivity_over_relaxation_time_by_axis_1e18_per_ohm_m_s": {"a": {"900 K": 0.00013}, "c": {"900 K": 2.4e-05}}, "undoped_carriers_of_each_sign_per_cm3": {"900 K": 800000000000000.0}, "fermi_level_below_the_valence_band_top_eV": {"300 K": [-0.06, 0.01, 0.12, 0.35], "600 K": [-0.18, -0.06, 0.09, 0.33], "900 K": [-0.34, -0.16, 0.03, 0.3]}, "conductivity_mass_in_electron_masses": {"300 K": [0.45, 0.47, 0.58, 0.83], "600 K": [0.56, 0.57, 0.63, 0.86], "900 K": [0.66, 0.67, 0.71, 0.92]}, "seebeck_mass_in_electron_masses": {"300 K": [0.52, 0.54, 0.73, 1.4], "600 K": [0.71, 0.73, 0.87, 1.4], "900 K": [0.93, 0.94, 1.0, 1.4]}, "highest_power_factor_over_relaxation_time_1e10_W_per_m_K2_s": {"300 K": 5.8, "600 K": 22, "900 K": 40}, "doping_at_that_power_factor_per_cm3": {"300 K": 1e+21, "600 K": 1e+21, "900 K": 1e+21}, "seebeck_coefficient_at_that_power_factor_microvolt_per_K": {"300 K": 41, "600 K": 82, "900 K": 116}, "with_a_coefficient_of_at_least_100_microvolt_per_K": {"highest_power_factor_over_relaxation_time_1e10_W_per_m_K2_s": {"300 K": 4.3, "600 K": 21}, "doping_at_that_power_factor_per_cm3": {"300 K": 9e+19, "600 K": 6e+20}, "seebeck_coefficient_at_that_power_factor_microvolt_per_K": {"300 K": 100, "600 K": 101}}, "gap_of_these_bands_eV": 1.72}, "structure": {"cell": {"a": 4.565, "c": 16.026}, "sites": [["Ca", "2a", 0, 0, 0], ["Ca", "2a", 0, 0, 0.3506], ["Ca", "4b", 0, 0.5, 0.1572], ["Sb", "2a", 0, 0, 0.8033], ["P", "2a", 0, 0, 0.5309], ["O", "2a", 0, 0, 0.1444]], "relaxed_in": "r²SCAN", "starting_structure": "a calculated one from the Open Quantum Materials Database"}, "ground_state": {"method": "r²SCAN", "program": "dft", "energy_above_hull_meV_per_atom": 5, "magnetic_order": "none"}, "notes_on_the_results": {"notes": ["The bands are r²SCAN's, corrected by a fit to HSE06's own levels at 56 k-points. Near the edges the fit misses a point that is left out of it by about 4 meV, on average.", "The bands have a gap of 1.72 eV, against a gap of 1.40 eV in r²SCAN with spin–orbit coupling.", "Within 0.3 eV of their top, the valence bands have maxima at Γ (one valley) and at Γ (one valley, 0.18 eV lower).", "The sums count the calculated bands' states within 1.2 eV of the band edges, with BoltzTraP2's limit on the Fermi function's argument (fd._FD_XMAX) set to 60. For the second set, our script finds the mean squared velocity at each energy in bins of 0.005 meV, on up to eight randomly shifted k-meshes.", "BoltzTraP2 interpolated the bands from 218 k-points that symmetry leaves distinct, and misses further points near the edges by about 1 meV. The crystal's lattice planes lie up to 8.0 Å apart, so each k-point near a band edge was put on a line of 12 across the zone, at right angles to those planes. As a check, the sums were repeated with lines of half as many, and with a Fourier series that is smoother from one line to the next, each time with other random shifts. That changes the given tables of Seebeck coefficients and conductivities by 1% or less, with a coefficient's size taken as at least 86 μV/K and at most 500.", "The undoped values hang on the gap, and the coefficient above all on the assumption that electrons and holes have the same relaxation time. At 900 K they hold only for a perfect crystal, since a real one's defects can outnumber so few carriers. At 300 and 600 K so few carriers cross the gap that they aren't given.", "The highest power factor is sought among the dopings of 10¹⁷ to 10²¹ per cm³ that give the coefficient the carriers' own sign, and leave the Fermi level within 0.5 eV of the gap. At 300 and 600 K it is still rising at one of those limits. At 300 and 600 K its coefficient is under 100 μV/K in size, so the carriers' own conduction of heat would leave a poor thermoelectric."]}, "run_times": {"this_property": ["r²SCAN+SOC single point with band energies, 3 runs (7 atoms, 75 k-points): from 6 s (bands at 30 k-points) to 15 s (bands at 63 k-points) on 16 vCPUs (AMD EPYC), summing to 33 s.", "r²SCAN+SOC single point with band energies, 2 runs (7 atoms, 75 k-points): 11 s (bands at 8 k-points) and 13 s (bands at 4 k-points) on 4 vCPUs (AMD EPYC).", "Gaussian-process model of a hybrid's correction to the bands, 3 runs: 1 to 2 s each on 4 vCPUs, summing to 5 s.", "HSE06+SOC single point with band energies, 2 runs (7 atoms, 32 k-points, light settings): 80 s (bands at 20 k-points) and 1.8 min (bands at 28 k-points) on 16 vCPUs (AMD EPYC).", "r²SCAN+SOC single point with band energies (7 atoms, 75 k-points, bands at 108 k-points): 52 s on 16 vCPUs (Intel Xeon).", "BoltzTraP2, band interpolation and Boltzmann transport, 3 runs (7 atoms, 18 bands): from 21 s (149 irreducible k-points) to 28 s (218 irreducible k-points) on 4 vCPUs (Intel Xeon), summing to 73 s.", "BoltzTraP2, band interpolation and search for valleys (7 atoms, 18 bands, 116 irreducible k-points): 3 s on 4 vCPUs (Intel Xeon).", "Together these used 80 vCPU-minutes."]}}